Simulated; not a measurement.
{"material": "amorphous As₃₀Ge₃₀Te₂₈Se₁₂", "nominal_atomic_percent": {"As": 30.0, "Ge": 30.0, "Se": 12.0, "Te": 28.0}, "how_its_cells_were_made": "A learned potential (a NEP) cooled 6 melts of about 100 atoms (starting temperature 1200 K) at 0.7 K/ps, under 0.3 GPa, and another, PET-MAD, annealed them. VASP, in r²SCAN+rVV10 without spin, then relaxed each glass's atoms and volume at 0 K. The melts were cooled under a load, which was chosen to bring six trial glasses near their measured densities. So fast a quench leaves more disorder than a real glass has, and the composition may really crystallise or unmix.", "cell": "Number 3 of 6. One cell's values scatter about the glass's.", "atoms_in_the_cell": {"As": 30, "Ge": 30, "Se": 12, "Te": 28}, "structure": {"method": "A learned potential's quench, last relaxed in r²SCAN+rVV10 by our DFT code.", "cubic_cell_side_angstrom": 14.267, "positions_angstrom": {"As": [[2.91, 3.09, 8.0], [13.51, 2.51, 1.22], [0.27, 9.18, 1.68], [6.47, 7.07, 12.47], [7.66, 6.08, 9.28], [3.91, 8.52, 3.03], [9.71, 1.57, 11.07], [4.76, 7.77, 10.85], [9.94, 9.79, 5.7], [8.13, 8.61, 11.42], [4.04, 4.5, 4.04], [1.01, 5.86, 3.37], [0.35, 7.56, 5.03], [12.05, 3.58, 3.01], [11.12, 3.2, 12.34], [7.29, 1.9, 11.76], [6.29, 12.17, 1.64], [13.83, 8.17, 13.79], [6.53, 7.74, 5.74], [0.92, 4.96, 13.62], [5.38, 8.05, 0.19], [13.21, 9.14, 3.74], [1.93, 7.25, 13.71], [8.86, 7.7, 4.78], [7.36, 3.88, 13.27], [12.91, 5.86, 14.08], [6.36, 2.92, 9.69], [11.17, 10.36, 0.21], [6.65, 8.36, 9.36], [3.16, 0.26, 10.84]], "Ge": [[5.97, 3.02, 4.54], [5.32, 6.65, 3.84], [2.38, 9.03, 4.91], [1.45, 5.27, 11.21], [6.97, 10.5, 12.42], [0.7, 12.11, 6.44], [1.06, 10.51, 8.42], [9.47, 3.11, 14.22], [9.85, 7.02, 8.53], [11.92, 1.41, 13.88], [13.1, 5.69, 2.26], [6.91, 9.99, 0.56], [1.18, 0.17, 9.28], [13.97, 0.7, 2.91], [0.93, 11.52, 0.95], [12.07, 13.77, 7.66], [6.33, 0.9, 8.28], [8.72, 0.56, 7.67], [5.88, 2.83, 0.73], [8.14, 11.57, 5.56], [8.53, 9.05, 2.2], [4.66, 11.95, 6.38], [13.51, 13.74, 13.5], [3.96, 2.61, 10.17], [11.87, 0.17, 4.35], [13.46, 7.32, 8.89], [0.95, 4.02, 9.17], [3.11, 0.01, 0.92], [6.68, 5.65, 7.05], [2.03, 7.47, 1.88]], "Se": [[12.55, 12.33, 5.73], [6.88, 1.87, 2.67], [3.71, 4.51, 11.64], [11.55, 6.78, 10.23], [7.81, 4.01, 5.68], [9.99, 13.08, 8.66], [6.83, 11.46, 7.53], [11.67, 7.5, 2.97], [13.2, 12.98, 1.55], [9.81, 0.8, 0.56], [13.37, 9.27, 7.54], [1.6, 0.01, 6.91]], "Te": [[2.33, 0.75, 3.3], [1.36, 1.05, 13.52], [9.77, 2.79, 8.76], [13.83, 2.06, 10.09], [6.88, 6.46, 1.73], [12.34, 1.77, 6.41], [4.97, 1.13, 6.06], [10.6, 6.14, 6.24], [1.84, 11.5, 4.16], [8.84, 14.13, 5.12], [0.05, 11.4, 12.58], [4.02, 5.45, 7.4], [5.2, 0.68, 13.71], [1.19, 7.8, 10.46], [8.17, 12.75, 12.08], [9.78, 8.14, 14.22], [10.76, 11.75, 12.22], [3.75, 4.15, 1.43], [4.44, 10.26, 11.66], [3.82, 11.73, 0.88], [9.81, 4.54, 2.09], [13.9, 5.26, 7.35], [6.11, 10.92, 4.0], [5.0, 13.24, 9.45], [3.54, 9.41, 7.2], [9.74, 9.62, 8.31], [9.9, 11.48, 2.19], [13.48, 12.72, 9.65]]}}, "density": {"method": "The volume that VASP's r²SCAN+rVV10 gave after the learned potential's quench.", "known_error": "It was about 4% under the measured density in 32 chalcogenide glasses and films.", "g_per_cm3": 5.12}, "thermal_conductivity": {"method": "Calculated by the harmonic theory of Allen and Feldman, in r²SCAN+rVV10 without spin, by our plane-wave PAW DFT code. That relaxed the cell's atoms again at its volume, to 0.003 eV/Å, and found its force constants by perturbation theory, at 300 eV and Γ. They were interpolated to 4×4×4 wavevectors, with the long-ranged forces of the Born charges. A mode's diffusivity sums its couplings to the others by the heat flux, and we gave that sum's delta function a Gaussian's standard deviation of 0.39 meV, which is four spacings of the lower half of the modes. The modes have Bose–Einstein statistics, and the structure is frozen at every temperature. Anharmonicity, the long free paths of sound waves, any electrons' heat and a film's interfaces are left out.", "known_error": "It usually reads low, and it failed its check on changes. For about 35 chalcogenide glasses and films at room temperature, it gave a median of about 0.75 of the measured value, and 0.6 to 1.15 for eight in ten. Most bulk selenides read about 0.7, as did Ge₂Sb₂Te₅, the best-measured film, while one laboratory's films and two Te-rich glasses mostly read high. It followed the changes among bulk Ge–Ga–Se glasses, but among like tellurides it did worse than assuming none. Other temperatures are unchecked, and many such glasses soften or crystallise below 600 K.", "at_300_k_w_per_m_k": 0.156, "along_x_y_and_z_at_300_k_w_per_m_k": [0.176, 0.139, 0.152], "by_temperature_w_per_m_k": {"100 K": 0.141, "150 K": 0.149, "200 K": 0.153, "250 K": 0.155, "300 K": 0.156, "400 K": 0.157, "500 K": 0.157, "600 K": 0.157}}, "dielectric_response": {"method": "Perturbation theory in r²SCAN+rVV10 by our DFT code, on one shifted k-point, with the ions' part from the harmonic modes at Γ. One soft mode can dominate that part in a cell.", "known_error": "These weren't checked against measurements, and defect levels in a quenched cell's gap can inflate them. In 99 chalcogenide cells the electronic constant was a median 6% above that of a method in VASP, and the static one 9%. In this cell, the program warned that the k-points may be too few for this response.", "electronic_dielectric_constant": 14.7, "static_dielectric_constant": 20.7, "mean_born_charges_e": {"As": 0.03, "Ge": 1.96, "Se": -1.75, "Te": -1.38}}, "run_times": ["r²SCAN+rVV10 relaxation, perturbation theory with a field and Allen–Feldman sums in our DFT code (100 atoms): 1,014 s on 16 vCPUs (AMD EPYC)."]}